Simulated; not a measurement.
{"formula": "CoAl4B2O10", "space_group": "P2_1/c", "property": "lattice thermal conductivity", "of": {"temperature_K": 600}, "method": {"name": "the phonons' Boltzmann equation with three-phonon, four-phonon and isotope scattering but none by spins, and wave-like tunnelling between branches, on forces from r²SCAN+U", "program": "The DFT code, phono3py 4.13 and FourPhonon 1.3, with our own scripts for the force constants", "known_error": "In our test of r²SCAN near 300 K on 44 crystals that are bonded in three dimensions, it lay typically 13% above single crystals' measured values and 50% above polycrystals', and one in ten was off by a factor of 2. None of those was a metal or a magnet, or held hydrogen."}, "notes": ["The conductivity is a mean over directions, for the perfect lattice as it is at 0 K, whether or not that survives to this temperature.", "The force constants were fitted to the forces in 70 randomly displaced supercells, with Born charges found by perturbation theory with PBEsol+U, on the crystal as relaxed in that, with a U of 3.32 eV on Co.", "The forces are those of the ferromagnetic state that was calculated, at 0 K. Heat that the spins carry is left out, and so is their scattering of phonons. That scattering would lower the lattice's part, above all where the spins are disordered. In our test at 300 K, MnF₂, MnO and MnTe, and NiO and Fe₂O₃ with a U, came out at 0.7 to 1.4 times their measured conductivities, but Cr₂O₃ at 3.4 times.", "The strongest bonds set the cubic forces' share, which says little of a loosely held atom.", "The carriers' medians are weighted by the heat that each mode carries, and that of the free path needn't be the product of the other two. These medians follow whichever modes still carry the heat, so more scattering can raise them.", "Branches are counted from the lowest at each wavevector.", "The phonons' mesh has 135 wavevectors, and a listed mode's share of the heat is that of all its equivalent wavevectors together. The modes nearest Γ also stand for the longer waves that the mesh misses, so their shares, and those of the lowest frequencies, depend on the mesh.", "Tunnelling between branches is in the conductivity, and is left out of the shares of the heat and of the medians.", "The grains' walls are taken to scatter every phonon. The values by axis within one grain have the bulk crystal's tunnelling.", "An element's sites are numbered in the order in which the structure lists them.", "The heat capacity and the diffusivity too are the vibrations' alone.", "Wavevectors q are in the reciprocal axes of the conventional cell.", "The remaining notes are on the crystal's structure and ground state.", "The measured crystal that matches it was made under high pressure, and may be only metastable at normal pressure.", "In our tests on oxides, the gap in r²SCAN with a U missed measured ones by 0.5 eV on average, and was about as often too wide as too narrow.", "r²SCAN+U can choose the wrong magnetic order, or give one to a crystal that really has none."], "caution": "The crystal's structure or ground state is in some doubt; see the notes after the results.", "structure": {"cell": {"a": 7.196, "b": 4.361, "c": 9.524, "beta": 108.32}, "sites": [["Co", "2a", 0, 0, 0], ["Al", "4e", 0.2036, 0.0206, 0.3319], ["Al", "4e", 0.425, 0.0048, 0.1087], ["B", "4e", 0.2093, 0.5706, 0.1492], ["O", "4e", 0.0412, 0.7078, 0.1852], ["O", "4e", 0.2127, 0.6985, 0.0046], ["O", "4e", 0.2192, 0.241, 0.156], ["O", "4e", 0.3799, 0.7424, 0.2575], ["O", "4e", 0.3869, 0.215, 0.9386]], "relaxed_in": "r²SCAN+U (U = 2.3 eV on Co)", "starting_structure": "a measured one from the Crystallography Open Database"}, "values": {"conductivity_W_per_m_K": 6.0, "conductivity_by_axis_W_per_m_K": {"a": 5.6, "b": 7.1, "c": 5.3}, "isotopically_pure_conductivity_W_per_m_K": 6.1, "conductivity_in_100_nm_grains_W_per_m_K": 5.0, "conductivity_by_axis_within_one_100_nm_grain_W_per_m_K": {"a": 4.6, "b": 5.8, "c": 4.6}, "frequency_below_which_heat_is_carried_in_100_nm_grains_cm-1": {"50%": 125, "90%": 427}, "percent_of_heat_by_the_lowest_three_branches_in_100_nm_grains": 58, "lattice_thermal_diffusivity_mm2_per_s": 1.4, "isochoric_heat_capacity_MJ_per_m3_K": 4.25, "heat_carriers": {"median_free_path_nm": 20, "median_speed_km_per_s": 5.4, "median_lifetime_ps": 3.1, "percent_of_heat_capacity_that_carries_half_the_heat": 0.49}, "frequency_below_which_heat_is_carried_cm-1": {"50%": 117, "90%": 365}, "percent_of_heat_by_frequency_cm-1": {"0 to 100": 43, "100 to 200": 32, "200 to 300": 11, "300 to 400": 5, "400 to 500": 2, "500 to 600": 1, "over 600": 5}, "percent_of_heat_by_branch": {"1": 18, "2": 29, "3": 20, "4": 3, "5": 4, "6": 2, "7 to 102": 25}, "modes_that_carry_the_most_heat": [{"branch": 2, "at": "q = (1/5, 1/9, 0)", "equivalent_wavevectors": 4, "frequency_cm-1": 81, "speed_km_per_s": 6.0, "lifetime_ps": 15, "percent_of_heat": 6.8}, {"branch": 3, "at": "q = (0, 1/9, 0)", "equivalent_wavevectors": 2, "frequency_cm-1": 91, "speed_km_per_s": 10, "lifetime_ps": 8.2, "percent_of_heat": 5.7}, {"branch": 2, "at": "q = (0, 1/9, 1/3)", "equivalent_wavevectors": 4, "frequency_cm-1": 92, "speed_km_per_s": 5.8, "lifetime_ps": 8.9, "percent_of_heat": 4.6}, {"branch": 3, "at": "q = (1/5, 0, 0)", "equivalent_wavevectors": 2, "frequency_cm-1": 97, "speed_km_per_s": 9.6, "lifetime_ps": 5.6, "percent_of_heat": 4.0}, {"branch": 3, "at": "q = (0, 0, 1/3)", "equivalent_wavevectors": 2, "frequency_cm-1": 122, "speed_km_per_s": 8.4, "lifetime_ps": 4.0, "percent_of_heat": 2.9}, {"branch": 2, "at": "q = (1/5, 1/9, −1/3)", "equivalent_wavevectors": 4, "frequency_cm-1": 94, "speed_km_per_s": 5.6, "lifetime_ps": 5.4, "percent_of_heat": 2.5}, {"branch": 2, "at": "q = (0, 1/9, 0)", "equivalent_wavevectors": 2, "frequency_cm-1": 52, "speed_km_per_s": 6.0, "lifetime_ps": 11, "percent_of_heat": 2.4}, {"branch": 3, "at": "q = (1/5, 1/9, 0)", "equivalent_wavevectors": 4, "frequency_cm-1": 127, "speed_km_per_s": 8.5, "lifetime_ps": 2.4, "percent_of_heat": 2.2}], "heat_capacity_weighted_anharmonic_linewidth_percent_of_frequency": 2.3, "cubic_forces_at_classical_thermal_displacements_percent_of_harmonic": 15, "four_phonon_percent_of_heat_carrying_phonons_scattering": 7, "tunnelling_percent_of_conductivity": 20}, "ground_state": {"method": "r²SCAN+U", "program": "dft", "energy_above_hull_meV_per_atom": 14, "magnetic_order": "ferromagnetic", "kind_of_order_is_decided_in_this_method": false}, "notes_on_the_results": {"notes": ["The conductivity would be 6% higher without four-phonon scattering, and unchanged in the relaxation-time approximation.", "Our own correction for the longest sound waves, which phono3py's mesh samples poorly, gives 15% of the conductivity.", "Tunnelling isn't calculated again for the mean values without four-phonon scattering, with one isotope of each element and in grains, but is held at 1.2 W/(m K).", "By the fitted force constants, the lowest optical mode at Γ is 152 cm⁻¹, with 80% of its kinetic energy on Co and 10% on Al; and the lowest mode of the waves that double the cell, at q = (0, 0, 1/2), is 99 cm⁻¹, with 41% of its kinetic energy on O, 34% on Al (18% on Al2 and 16% on Al1) and 20% on Co.", "A separate calculation of its harmonic spectrum, by frozen waves, found no imaginary mode at its own wavevectors.", "The remaining notes are on the crystal's structure and ground state.", "The magnetic order is undecided, since the lowest states are too close to rank with confidence.", "The gap depends on the order: in r²SCAN+U and on the same k-points, another state, with opposed spins and no net moment, has a gap that is 0.09 eV wider."]}, "run_times": {"this_property": ["Drawing of randomly displaced supercells: 4 s on 4 vCPUs (Intel Xeon).", "r²SCAN+U single point, 74 runs (spin-polarised): from 43 s (136 atoms, 4 k-points) to 4.8 min (170 atoms, 4 k-points) on 16 vCPUs, summing to 2.1 h.", "PBEsol+U single point, 2 runs (34 atoms, 36 k-points, spin-polarised): 24 to 32 s each on 4 vCPUs (AMD EPYC).", "PBEsol+U single point (34 atoms, 140 k-points, spin-polarised): 17 s on 16 vCPUs (AMD EPYC).", "PBEsol+U search for the lowest filling of the orbitals (34 atoms, 12 k-points, spin-polarised, light settings): 3.8 min on 4 vCPUs (AMD EPYC).", "PBEsol+U relaxation (34 atoms, 36 k-points, spin-polarised, 5 steps): 13 s on 16 vCPUs (AMD EPYC).", "PBEsol+U single point with band energies, 3 runs (34 atoms, 140 k-points, spin-polarised): from 26 s (bands at 17 k-points) to 33 s (bands at 86 k-points) on 16 vCPUs (AMD EPYC), summing to 91 s.", "PBEsol+U DFPT permittivity and Born charges with their ground state (34 atoms, 36 k-points, 144-point k-mesh for the field's response in a reduced basis, spin-polarised): 4.6 min on 16 vCPUs (AMD EPYC).", "phono3py and FourPhonon, phonon Boltzmann transport with three-phonon scattering and randomly sampled four-phonon processes, after a fit of force constants to given forces (34 atoms, 135 three-phonon q-points): 11 min on 16 vCPUs (Intel Xeon).", "Together these used 39 vCPU-hours."]}}